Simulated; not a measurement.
{"formula": "Tl", "space_group": "P6_3/mmc", "property": "sound speeds, the Debye temperature, and rough estimates of the thermal conductivity", "method": {"name": "Christoffel's equation for sound, starting from the crystal as relaxed in r²SCAN+D3", "program": "dft", "run_in": "r²SCAN+D3", "by_quantity": ["Debye temperature, longitudinal speed of sound, transverse speed of sound: r²SCAN+D3, from the elastic constants"], "in_general": "The elastic constants, from strained cells in the ground state's own method, give the speeds and the Debye temperature. Cahill's model gives the conductivity of a glass, and Slack's formula a rough one for the crystal, with no scattering calculated and the anharmonicity guessed from Poisson's ratio. In our test on 51 measured crystals, with r²SCAN's elastic constants, Slack's was typically off by a factor of 2.6, either way. The ground state's own program gives the stresses. Our own scripts fit the elastic constants to them, and apply the published formulas."}, "values": {"longitudinal_sound_speed_of_a_polycrystal_in_km/s": 1.95, "shear_sound_speed_of_a_polycrystal_in_km/s": 0.75, "Debye_mean_of_the_sound_speeds_in_km/s": 0.82, "highest_sound_speed_in_any_direction_in_km/s": 2.22, "lowest_sound_speed_in_any_direction_in_km/s": 0.56, "acoustic_impedance_of_a_polycrystal_in_MRayl": 22.6, "Debye_temperature_from_the_elastic_constants_in_K": 79, "least_lattice_thermal_conductivity_at_300_K_by_Cahill's_model_in_W/(m_K)": 0.2, "lattice_thermal_conductivity_at_300_K_by_Slack's_formula_in_W/(m_K)": null}, "structure": {"cell": {"a": 3.501, "c": 5.522}, "sites": [["Tl", "2c", "1/3", "2/3", 0.25]], "relaxed_in": "r²SCAN+D3", "starting_structure": "a measured one from the Crystallography Open Database"}, "notes_on_the_results": {"notes": ["Sound, from the elastic constants by the DFT code's r²SCAN+D3: in a polycrystal 1.95 km/s lengthwise and 0.75 in shear, from a bulk modulus of 35.4 GPa, a shear modulus of 6.4 GPa and a density of 11.58 g/cm³. Its acoustic impedance is 22.6 MRayl.", "The three waves' speeds in km/s are 1.87, 0.84 and 0.56 along a; 2.22, 0.84 and 0.84 along c. Over all directions they range from 0.56 to 2.22.", "Debye temperature: 79 K, from a mean speed of 0.82 km/s, which is over the single crystal's directions and weights the slowest waves most.", "Cahill's model gives 0.20 W/(m K) at 300 K for the conductivity that its lattice would have as a glass, which is roughly the least that it could have.", "In r²SCAN+D3 it is a metal, whose electrons carry and scatter heat, so Slack's estimate is left out."]}, "run_times": {"this_calculation": ["r²SCAN+D3 relaxation in a fixed cell for the elastic constants, 4 runs (2 atoms, 7,935 k-points): from 3 s (1 step) to 46 s (3 steps) on 16 vCPUs (AMD EPYC), summing to 1.7 min."]}}